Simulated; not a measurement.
{"material": "amorphous Sb₅₀As₁₁Se₃₉", "nominal_atomic_percent": {"As": 11.0, "Sb": 50.0, "Se": 39.0}, "how_its_cells_were_made": "A learned potential (a NEP) cooled 6 melts of about 100 atoms (starting temperature 1200 K) at 0.7 to 2.1 K/ps, under 0.3 GPa, and another, PET-MAD, annealed them. VASP, in r²SCAN+rVV10 without spin, then relaxed each glass's atoms and volume at 0 K. The melts were cooled under a load, which was chosen to bring six trial glasses near their measured densities. So fast a quench leaves more disorder than a real glass has, and the composition may really crystallise or unmix.", "cells": 6, "density": {"method": "The volume that VASP's r²SCAN+rVV10 gave after the learned potential's quench.", "known_error": "It was about 4% under the measured density in 32 chalcogenide glasses and films.", "g_per_cm3": 5.52}, "thermal_conductivity": {"method": "Calculated by the harmonic theory of Allen and Feldman, in r²SCAN+rVV10 without spin, by our plane-wave PAW DFT code. That relaxed each cell's atoms again at its volume, to 0.003 eV/Å, and found its force constants by perturbation theory, at 300 eV and Γ. They were interpolated to 4×4×4 wavevectors, with the long-ranged forces of the Born charges. Those forces are left out in cells 1 and 4, and the levels there are smeared by 0.05 eV. A mode's diffusivity sums its couplings to the others by the heat flux, and we gave that sum's delta function a Gaussian's standard deviation of 0.32 to 0.35 meV, which is four spacings of the lower half of the modes. The modes have Bose–Einstein statistics, and the structure is frozen at every temperature. Anharmonicity, the long free paths of sound waves, any electrons' heat and a film's interfaces are left out.", "known_error": "It usually reads low, and it failed its check on changes. For about 35 chalcogenide glasses and films at room temperature, it gave a median of about 0.75 of the measured value, and 0.6 to 1.15 for eight in ten. Most bulk selenides read about 0.7, as did Ge₂Sb₂Te₅, the best-measured film, while one laboratory's films and two Te-rich glasses mostly read high. It followed the changes among bulk Ge–Ga–Se glasses, but among like tellurides it did worse than assuming none. Other temperatures are unchecked, and many such glasses soften or crystallise below 600 K.", "numerical_tests": "In tests on about ten chalcogenide cells, another k-point moved the value at 300 K by up to 4%, and the recommended 500 eV by about 1% at most. Leaving out the Born charges' forces lowered it by 2 to 6%. VASP's force constants, with our own sum, gave 7% more in one cell. Twice the atoms moved GeSe₂'s by −1 ± 3%.", "at_300_k_w_per_m_k": 0.171, "its_standard_error_over_the_cells": 0.005, "by_cell_at_300_k_w_per_m_k": {"1": 0.195, "2": 0.174, "3": 0.163, "4": 0.168, "5": 0.164, "6": 0.166}, "thermal_diffusivity_at_300_k_mm2_per_s": 0.128, "by_temperature_w_per_m_k": {"100 K": 0.156, "150 K": 0.165, "200 K": 0.169, "250 K": 0.17, "300 K": 0.171, "400 K": 0.172, "500 K": 0.173, "600 K": 0.173}, "notes_on_the_results": {"cautions": ["Cell 1: Its response to a field was very uneven, or off by over 10% by the program's estimate, so it was run again without the field."]}}, "minimum_thermal_conductivity": {"method": "Cahill and Pohl's formula, for comparison, with the speeds of sound from Voigt's averages of VASP's r²SCAN+rVV10 elastic constants. For those a learned potential proposed how the ions follow a strain.", "known_error": "It reads high. For about 35 chalcogenides, the value at 300 K was a median 1.3 times the measured one, and 1.1 to 2.1 for eight in ten. Such cells' Young's moduli average about 14% under the measured ones, so the speeds are probably a little low.", "longitudinal_and_transverse_speeds_km_per_s": [2.46, 1.34], "at_300_k_w_per_m_k": 0.29, "at_high_temperature_w_per_m_k": 0.3}, "thermodynamics": {"method": "Our harmonic sums over the same r²SCAN+rVV10 modes of our DFT code, at constant volume.", "known_error": "They weren't checked against measurements. They leave out anharmonicity, expansion, the glass transition and the configurational entropy.", "heat_capacity_j_per_g_k": {"100 K": 0.194, "150 K": 0.221, "200 K": 0.233, "250 K": 0.238, "300 K": 0.242, "400 K": 0.245, "500 K": 0.247, "600 K": 0.248}, "vibrational_entropy_at_300_k_j_per_k_and_mole_of_atoms": 45.1, "zero_point_energy_mev_per_atom": 21.4}, "vibrations": {"method": "Our sums over the same harmonic r²SCAN+rVV10 modes and Allen–Feldman diffusivities of our DFT code, with the cells pooled. A participation ratio is 1 where all atoms share a mode's energy equally.", "known_error": "They weren't checked against measurements. In four cells of various glasses, VASP's wavenumbers agreed within about 5 cm⁻¹ (root mean square). So small a cell describes the lowest band poorly, and overstates a localised mode's participation ratio.", "columns": ["per cent of the modes", "their mean diffusivity in mm²/s", "per cent of the conductivity at 300 K", "their mean participation ratio at Γ", "per cent of the infrared intensity at Γ, by the Born charges of cells 2, 3, 5 and 6"], "by_wavenumber_per_cm": {"0 to 20": [2.2, 0.562, 10.1, 0.41, 0.6], "20 to 40": [9.9, 0.299, 23.7, 0.48, 3.1], "40 to 60": [13.2, 0.208, 21.9, 0.5, 5.1], "60 to 80": [13.3, 0.156, 16.5, 0.47, 8.1], "80 to 100": [11.2, 0.116, 10.3, 0.39, 10.9], "100 to 120": [6.5, 0.082, 4.2, 0.27, 9.7], "120 to 140": [4.3, 0.04, 1.3, 0.12, 6.9], "140 to 160": [7.7, 0.038, 2.3, 0.16, 12.8], "160 to 180": [9.5, 0.05, 3.6, 0.21, 18.1], "180 to 200": [10.8, 0.048, 3.9, 0.22, 14.4], "200 to 220": [8.6, 0.033, 2.1, 0.16, 8.0], "220 to 240": [1.9, 0.01, 0.1, 0.05, 2.1], "240 to 260": [0.7, 0.0, 0.0, 0.02, 0.4], "260 to 280": [0.1, 0.0, 0.0, 0.02, 0.1]}}, "dielectric_response": {"method": "Perturbation theory in r²SCAN+rVV10 by our DFT code, on one shifted k-point, with the ions' part from the harmonic modes at Γ. One soft mode can dominate that part in a cell, so these are medians over cells 2, 3, 5 and 6.", "known_error": "These weren't checked against measurements, and defect levels in a quenched cell's gap can inflate them. In 99 chalcogenide cells the electronic constant was a median 6% above that of a method in VASP, and the static one 9%. In cells 2, 3, 5 and 6, the program warned that the k-points may be too few for this response.", "electronic_dielectric_constant": 16.5, "static_dielectric_constant": 34.9, "mean_born_charges_e": {"As": -0.7, "Sb": 2.07, "Se": -2.46}}, "notes_on_the_results": {"remarks": ["2 of the 6 melts showed Bragg peaks at first, and ended amorphous only when cooled again, faster."]}, "run_times": ["r²SCAN+rVV10 relaxation, perturbation theory with a field and Allen–Feldman sums in our DFT code, 5 runs (98 to 102 atoms): 960 to 1,208 s each on 16 vCPUs (AMD EPYC).", "r²SCAN+rVV10 relaxation, perturbation theory and Allen–Feldman sums in our DFT code, 2 runs (98 to 102 atoms): 957 to 1,120 s each on 16 vCPUs (AMD EPYC)."]}